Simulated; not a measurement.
{"formula": "SnTaV3O12", "space_group": "R3c", "property": "piezoelectric response", "method": {"name": "r²SCAN, from the Berry phases and stresses of strained cells, the Born charges and the vibrations at Γ, at 0 K", "program": "dft", "known_error": "In our tests of r²SCAN on three crystals like wurtzite, d₃₃ was 2 to 20% from the measured one, and a soft crystal's coefficients, or those whose electrons' and atoms' parts largely cancel, can be much further off."}, "notes": ["The coefficients are the independent ones of one domain, in Voigt's notation, with x along a and y in the plane of a and b. e is for a held strain, and d for a free crystal. Both change sign in the inverted crystal.", "The values leave out spin–orbit coupling.", "The remaining notes are on the crystal's structure and ground state.", "In our tests on thirteen oxides of pentavalent V, the gap in r²SCAN was from 13% narrower than the measured one to 30% wider, and more often wider."], "caution": "Some of these results are doubtful; see the notes after them.", "values": {"largest_longitudinal_e_C_per_m2": 0.67, "largest_longitudinal_d_pC_per_N": null, "largest_shear_d_pC_per_N": null, "size_of_hydrostatic_d_pC_per_N": 2.1, "largest_longitudinal_g_mV_m_per_N": null, "largest_thickness_coupling_k2_percent": null, "largest_shear_thickness_coupling_k2_percent": null, "largest_clamped_film_e31f_C_per_m2": null, "largest_harvesting_figure_GPa": null, "e_C_per_m2": {"e15": 0.49, "e22": 0.27, "e31": 0.29, "e33": 0.15}, "d_pC_per_N": null, "elastic_constants_GPa": {"C11": 157, "C12": 82.6, "C13": 66.9, "C33": 61.7, "C44": 3.9, "C14": -3.4}}, "structure": {"cell": {"a": 9.192, "c": 23.598}, "sites": [["Sn", "6a", 0, 0, 0.0003], ["Ta", "6a", 0, 0, 0.2175], ["V", "18b", 0.0515, 0.3867, 0.2743], ["O", "18b", 0.032, 0.1904, 0.2616], ["O", "18b", 0.0389, 0.1976, 0.5501], ["O", "18b", 0.171, 0.473, 0.6177], ["O", "18b", 0.1777, 0.4791, 0.3315]], "relaxed_in": "r²SCAN", "starting_structure": "a guess, made by putting other elements into another crystal's structure, and relaxing or resizing it with learned potentials"}, "ground_state": {"method": "r²SCAN", "program": "dft", "energy_above_hull_meV_per_atom": 0, "magnetic_order": "none"}, "notes_on_the_results": {"notes": ["Strain coefficients, for a free crystal, as calculated but too unsure to count: d₁₅ = 129, d₂₂ = −2.2, d₃₁ = 1.4 and d₃₃ = −0.6 pC/N.", "The longitudinal e is largest in size along (x, y, z) = (0.00, 0.85, 0.52), at +0.67 C/m². Of that, 0.00 comes from the electrons with the atoms held, and +0.67 from the atoms' shifts.", "The coupling k² of a plate's longitudinal thickness vibration is too unsure to count as a result, since a strain or a vibration is so soft that a small error in its stiffness would change it by more than a quarter. A shear thickness vibration's k² is too unsure to count as a result, since a small error in the forces would change it by more than a quarter.", "A clamped film's transverse coefficient e₃₁,f is too unsure to count as a result, since a small error in the forces would change it by more than a quarter.", "The strain coefficients d are too unsure to count one by one, since together they would change by more than a quarter with C₁₁, C₂₂, … C₆₆ each 1 GPa stiffer and the vibrations stiffer by their likely error. Most of that change comes from the vibrations, the lowest of which is at 16 cm⁻¹. So stiffened, the largest longitudinal d would be 5.6 pC/N, a plate's largest voltage coefficient g would be 39.7 mV m/N and the largest shear coefficient would be 10.5 pC/N. The hydrostatic coefficient, which is the polarisation that an equal pressure on all sides gives, is less sensitive, and is 2.1 pC/N in size. For a field along the polar axis, in whichever sense gives the larger result, the least of the three principal strain coefficients is −0.6 pC/N. That is no further from zero than its error of 0.8 pC/N, so its sign isn't settled.", "Those oversensitive figures came out as follows: the longitudinal k² 2.6%, the shear k² 30.6%, e₃₁,f 0.86 C/m², e₃₁,f²/ε 4.7 GPa, the largest longitudinal d 51.4 pC/N, a plate's largest g 290.2 mV m/N and the largest shear coefficient 129.5 pC/N.", "The lowest vibration at Γ, at 16 cm⁻¹, is too near zero to tell whether the crystal would distort."]}, "run_times": {"this_property": ["r²SCAN DFPT Γ-point phonons, permittivity and Born charges with their ground state (34 atoms, 16 k-points, further k-points of its own for the field's response): 1.8 min on 16 vCPUs (Intel Xeon).", "r²SCAN single point with Berry-phase polarisation (34 atoms, 3×3×3 k-mesh): 25 s on 4 vCPUs (Intel Xeon).", "r²SCAN single point with Berry-phase polarisation, 4 runs (34 atoms, 3×3×3 k-mesh): 8 to 33 s each on 16 vCPUs, summing to 88 s.", "Together these used 54 vCPU-minutes."]}}